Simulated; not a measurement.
{"formula": "Mg2SbN3", "space_group": "Cmc2_1", "property": "spontaneous polarisation and its reversal", "method": {"name": "r²SCAN, by the Berry phase along a path from a relaxed non-polar structure, at 0 K", "program": "The DFT code, with our own scripts for that structure, the path, the branch and the barrier", "known_error": "In our tests on 22 ferroelectric phases, the polarisation at 0 K was typically 28% from the one measured at finite temperature and usually too high, by half or more in all five with barriers under 5 meV per atom. At worst it was 6.6 times the measured one in SrBi₂Ta₂O₉ and 3.5 times in Sn₂P₂S₆, or 1.9 and 2.3 times other published values, which we took up only after seeing those misses. No measurement tests the barrier or the field."}, "notes": ["The polarisation is the change from the reference, a non-polar structure halfway to the reversed crystal, on the one branch that the Berry phase follows over 7 points of a path from there to the crystal, which are interpolated and not relaxed. It is the charge that this route carries, and one that moves other atoms, or turns whole molecules, can give another size or the opposite sign.", "The reference was relaxed with its symmetry held, and is given with its own axes, origin and order of sites.", "The shifts of the crystal's sites run from the reference to the crystal, and are measured from the mean of the N atoms.", "The ideal field comes from the path's steepest slope of the energy against the polarisation, with the whole crystal turning over at once. Real crystals switch at far lower fields, by moving the walls between domains, if they don't break down first.", "The values leave out spin–orbit coupling.", "The remaining notes are on the crystal's structure and ground state.", "The gap in r²SCAN is typically 20 to 30% too narrow, by our tests."], "caution": "Some of these results are doubtful; see the notes after them.", "structure": {"cell": {"a": 10.256, "b": 5.897, "c": 5.357}, "sites": [["Mg", "8b", 0.1703, 0.1622, 0], ["Sb", "4a", 0, 0.3245, 0.4942], ["N", "4a", 0, 0.347, 0.8752], ["N", "8b", 0.1605, 0.1745, 0.3894]], "relaxed_in": "r²SCAN", "starting_structure": "a calculated one from the Materials Project"}, "values": {"spontaneous_polarisation_μC_per_cm2": 105, "switching_barrier_upper_bound_meV_per_atom": 57.7, "polar_well_depth_upper_bound_meV_per_atom": 48.4, "ideal_switching_field_upper_bound_MV_per_cm": 21.3, "its_components_along_the_axes_μC_per_cm2": {"c": 105}, "quanta_between_branches_μC_per_cm2": {"c": 53.0}, "shifts_along_the_polarisation_Å": {"Mg": 0.62, "Sb": 0.59, "N1": -0.05, "N2": 0.03}, "reference_band_gap_eV": 1.78, "reference_energy_above_the_crystal_meV_per_atom": 48.4, "reference_structure": {"space_group": "Cmcm", "cell": {"a": 10.921, "b": 6.262, "c": 4.449}, "sites": [["Mg", "8g", 0.1734, 0.1616, 0.25], ["Sb", "4c", 0, 0.682, 0.25], ["N", "4c", 0, 0.3561, 0.25], ["N", "8g", 0.1592, 0.8259, 0.25]]}}, "ground_state": {"method": "r²SCAN", "program": "dft", "energy_above_hull_meV_per_atom": 0, "magnetic_order": "none"}, "notes_on_the_results": {"notes": ["The path has a hump, 60% of the way from the crystal to the reference. It may be far smaller or absent on a better path, and another route could be easier. Without the hump, the barrier would be the reference's own height.", "The path has a gap at every point that was calculated."]}, "run_times": {"this_property": ["r²SCAN relaxation, 2 runs (12 atoms): 13 s (75 k-points, 3 steps) and 56 s (72 k-points, 12 steps) on 4 vCPUs (Intel Xeon).", "r²SCAN single point (12 atoms, 252 k-points): 12 s on 4 vCPUs (Intel Xeon).", "r²SCAN single point with band energies, 2 runs (12 atoms, 75 k-points): 8 s (bands at 8 k-points) and 13 s (bands at 84 k-points) on 4 vCPUs (Intel Xeon).", "r²SCAN single point with Berry-phase polarisation, 7 runs (12 atoms, 288 k-points): 48 to 63 s each on 4 vCPUs (Intel Xeon), summing to 6.6 min.", "Together these used 33 vCPU-minutes."]}}